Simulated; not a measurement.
{"series": "Selective deposition: a molecule's loss from a layer of Hacac [acetylacetone (enol)] on hydroxylated monoclinic ZrO₂(-111), with 4.5 bridging OH per nm², by each co-reactant", "what_changes": "the co-reactant", "about": "These values are gathered from the members' own records, and the series may have further members that aren't given here. A pair of members is compared in the methods that have both. The methods disagree on it if two put it in opposite orders, each by more than any stated margin, and it's otherwise too close to tell if one is within that margin. Signs are counted likewise. A percentage is null where the mean size is within the margin. Agreement between methods doesn't show that they're right.", "quantities": [{"quantity": "the energy of the fastest reaction's top, from the reactants, in eV", "methods_and_checks": ["Each member is the first loss from one small, full layer, of a molecule from its better-held half (or of the nearest pairs, for a disulfide). A molecule's going back as it came is left out of the losses by heat. Which sorts were searched depends on what lies near those molecules, such as a proton of the face's, so a difference between members may be their packings' doing. A lower path, or another reaction altogether, may exist. Plane-wave PAW DFT on slabs in the DFT code. Learned potentials proposed the structures, r²SCAN+rVV10 converged them, and any other method is a single point on those. Energies have no zero-point terms. The fastest of the searched reactions is taken for each member, by transition-state theory at 250 °C and 10 Pa, so its sort can change along the series. No rate can exceed the gas's collisions with a site. A star marks what is bound to the surface, and an amorphous face is one small patch, whose sites may not be typical. A product can fall back until its by-product leaves, or until a further step uses it up, which is assumed to take a second. An H atom that splits off an arriving molecule on a metal is assumed not to return. This method's transition states missed our check against measurements: r²SCAN+rVV10 put 18 of 19, mostly of small molecules on silicon and metals, lower against the gas than experiments do, and was off by 0.38 eV on average (76% of their mean size, or 3.7 decades in a rate at 250 °C), and rev-vdW-DF2 by 0.30 eV (59%). A second check judged r²SCAN+rVV10's mean errors by pass marks that we fixed beforehand. Its measurements are mostly of small molecules, and its desorptions mostly of weakly bound ones, near 200 K. The 55 free-energy barriers to desorption from metals were 22% off, mostly too high, which passes, but is no better than guessing one value for all (rev-vdW-DF2 was 30% off, mostly too low, and misses). Without Au and Ag r²SCAN+rVV10's error is 32%, which would miss. The 31 on bare oxides and graphite were 18% off, which passes (rev-vdW-DF2 was 29% off, and misses). The 20 prefactors of desorption were 1.5 decades off, mostly too high, which only just passes, but is no better than guessing one value for all. The 16 free-energy barriers to a first reaction on metals were 26% off, mostly too low, which misses (rev-vdW-DF2 was 26% off, mostly too low, and misses). The 14 free-energy barriers to a layer's decomposition on metals were 51% off, mostly too high, which misses, and is no better than guessing one value for all (rev-vdW-DF2 was 50% off, and misses). The worst was four times too high, in a perfect layer that left its fragments no free site, and 3 more layers gave no value. The 10 chances that a precursor reacts at a collision were 4.2 decades off, too high in 8, which misses, and is no better than guessing one value for all (rev-vdW-DF2 was 4.0 decades off, too high in 8, and misses). About half of those references are our estimates from the dose that saturates a face, whereas the calculation is for its best site. The 12 chances that H₂ or CH₄ reacts at a collision with a metal were 1.6 decades off, too high in 12, which passes (rev-vdW-DF2 was 1.0 decades off, too high in 10, and passes). The 43 full layers' densities were 27% off, which misses. On metals the outcome was right for 42 of 43 molecules that react on heating, and 18 of 27 that leave whole, which misses. Another 5 of its slowest cases hadn't ended. No rate was checked for a precursor of Mo, Ru or Hf, on a native oxide, or for any precursor on a layer. These are calculated steps on ideal slabs, and no forecast of whether or where a film grows, even where the methods agree. A rule that we built on such steps called 22 of 50 published cases of selective deposition rightly (44%), where always saying “no selectivity” gets 25."], "members": [{"member": "H₂ [hydrogen]", "note": "C₅H₇O₂* + H₂ → Hacac + H*. In r²SCAN+rVV10 its products lie 0.55 eV above that top, which can matter more to its rate. The layer is crowded, in that its weakest molecule gains 0.6 eV less than a lone one in r²SCAN+rVV10. Any one molecule's loss can relieve that, so a fast loss may only thin the layer.", "r²SCAN+rVV10": 2.19, "rev-vdW-DF2": 2.16, "optB88-vdW": 2.2, "HSE06-D3(BJ)": 2.16, "ωB97M-V": 2.23}, {"member": "H₂O [water]", "note": "C₅H₇O₂* + H₂O → Hacac + OH*. In r²SCAN+rVV10 its products lie 0.30 eV above that top, which can matter more to its rate. The layer is crowded, in that its weakest molecule gains 0.6 eV less than a lone one in r²SCAN+rVV10. Any one molecule's loss can relieve that, so a fast loss may only thin the layer.", "r²SCAN+rVV10": 0.65, "rev-vdW-DF2": 0.7, "optB88-vdW": 0.66, "HSE06-D3(BJ)": 0.82, "ωB97M-V": 0.74}], "agreement": {"margin": 0.03, "all methods": {"on_each_member's_sign": {"agree": 2, "disagree": 0}, "on_each_pair's_order": {"agree": 1, "disagree": 0}}, "rev-vdW-DF2 against r²SCAN+rVV10": {"on_each_member's_sign": {"agree": 2, "disagree": 0}, "on_each_pair's_order": {"agree": 1, "disagree": 0}, "mean_difference": 0.01, "mean_absolute_difference_as_percent_of_the_mean_size": 2.8, "mean_absolute_difference_in_changes_between_members_as_percent_of_their_mean_size": 5.2}, "optB88-vdW against r²SCAN+rVV10": {"on_each_member's_sign": {"agree": 2, "disagree": 0}, "on_each_pair's_order": {"agree": 1, "disagree": 0}, "mean_difference": 0.01, "mean_absolute_difference_as_percent_of_the_mean_size": 0.7, "mean_absolute_difference_in_changes_between_members_as_percent_of_their_mean_size": 0.0}, "HSE06-D3(BJ) against r²SCAN+rVV10": {"on_each_member's_sign": {"agree": 2, "disagree": 0}, "on_each_pair's_order": {"agree": 1, "disagree": 0}, "mean_difference": 0.07, "mean_absolute_difference_as_percent_of_the_mean_size": 7.0, "mean_absolute_difference_in_changes_between_members_as_percent_of_their_mean_size": 13.0}, "ωB97M-V against r²SCAN+rVV10": {"on_each_member's_sign": {"agree": 2, "disagree": 0}, "on_each_pair's_order": {"agree": 1, "disagree": 0}, "mean_difference": 0.065, "mean_absolute_difference_as_percent_of_the_mean_size": 4.6, "mean_absolute_difference_in_changes_between_members_as_percent_of_their_mean_size": 3.2}}}, {"quantity": "the fastest reaction's barrier from the bound molecule, in eV", "methods_and_checks": ["Each member is the first loss from one small, full layer, of a molecule from its better-held half (or of the nearest pairs, for a disulfide). A molecule's going back as it came is left out of the losses by heat. Which sorts were searched depends on what lies near those molecules, such as a proton of the face's, so a difference between members may be their packings' doing. A lower path, or another reaction altogether, may exist. Plane-wave PAW DFT on slabs in the DFT code. Learned potentials proposed the structures, r²SCAN+rVV10 converged them, and any other method is a single point on those. Energies have no zero-point terms. The fastest of the searched reactions is taken for each member, by transition-state theory at 250 °C and 10 Pa, so its sort can change along the series. No rate can exceed the gas's collisions with a site. A star marks what is bound to the surface, and an amorphous face is one small patch, whose sites may not be typical. A product can fall back until its by-product leaves, or until a further step uses it up, which is assumed to take a second. An H atom that splits off an arriving molecule on a metal is assumed not to return. This method's transition states missed our check against measurements: r²SCAN+rVV10 put 18 of 19, mostly of small molecules on silicon and metals, lower against the gas than experiments do, and was off by 0.38 eV on average (76% of their mean size, or 3.7 decades in a rate at 250 °C), and rev-vdW-DF2 by 0.30 eV (59%). A second check judged r²SCAN+rVV10's mean errors by pass marks that we fixed beforehand. Its measurements are mostly of small molecules, and its desorptions mostly of weakly bound ones, near 200 K. The 55 free-energy barriers to desorption from metals were 22% off, mostly too high, which passes, but is no better than guessing one value for all (rev-vdW-DF2 was 30% off, mostly too low, and misses). Without Au and Ag r²SCAN+rVV10's error is 32%, which would miss. The 31 on bare oxides and graphite were 18% off, which passes (rev-vdW-DF2 was 29% off, and misses). The 20 prefactors of desorption were 1.5 decades off, mostly too high, which only just passes, but is no better than guessing one value for all. The 16 free-energy barriers to a first reaction on metals were 26% off, mostly too low, which misses (rev-vdW-DF2 was 26% off, mostly too low, and misses). The 14 free-energy barriers to a layer's decomposition on metals were 51% off, mostly too high, which misses, and is no better than guessing one value for all (rev-vdW-DF2 was 50% off, and misses). The worst was four times too high, in a perfect layer that left its fragments no free site, and 3 more layers gave no value. The 10 chances that a precursor reacts at a collision were 4.2 decades off, too high in 8, which misses, and is no better than guessing one value for all (rev-vdW-DF2 was 4.0 decades off, too high in 8, and misses). About half of those references are our estimates from the dose that saturates a face, whereas the calculation is for its best site. The 12 chances that H₂ or CH₄ reacts at a collision with a metal were 1.6 decades off, too high in 12, which passes (rev-vdW-DF2 was 1.0 decades off, too high in 10, and passes). The 43 full layers' densities were 27% off, which misses. On metals the outcome was right for 42 of 43 molecules that react on heating, and 18 of 27 that leave whole, which misses. Another 5 of its slowest cases hadn't ended. No rate was checked for a precursor of Mo, Ru or Hf, on a native oxide, or for any precursor on a layer. These are calculated steps on ideal slabs, and no forecast of whether or where a film grows, even where the methods agree. A rule that we built on such steps called 22 of 50 published cases of selective deposition rightly (44%), where always saying “no selectivity” gets 25."], "members": [{"member": "H₂ [hydrogen]", "note": "C₅H₇O₂* + H₂ → Hacac + H*. In r²SCAN+rVV10 its products lie 0.55 eV above that top, which can matter more to its rate. The layer is crowded, in that its weakest molecule gains 0.6 eV less than a lone one in r²SCAN+rVV10. Any one molecule's loss can relieve that, so a fast loss may only thin the layer.", "r²SCAN+rVV10": 2.27, "rev-vdW-DF2": 2.21, "optB88-vdW": 2.29, "HSE06-D3(BJ)": 2.2, "ωB97M-V": 2.33}, {"member": "H₂O [water]", "note": "C₅H₇O₂* + H₂O → Hacac + OH*. In r²SCAN+rVV10 its products lie 0.30 eV above that top, which can matter more to its rate. The layer is crowded, in that its weakest molecule gains 0.6 eV less than a lone one in r²SCAN+rVV10. Any one molecule's loss can relieve that, so a fast loss may only thin the layer.", "r²SCAN+rVV10": 1.53, "rev-vdW-DF2": 1.43, "optB88-vdW": 1.44, "HSE06-D3(BJ)": 1.57, "ωB97M-V": 1.58}], "agreement": {"margin": 0.03, "all methods": {"on_each_member's_sign": {"agree": 2, "disagree": 0}, "on_each_pair's_order": {"agree": 1, "disagree": 0}}, "rev-vdW-DF2 against r²SCAN+rVV10": {"on_each_member's_sign": {"agree": 2, "disagree": 0}, "on_each_pair's_order": {"agree": 1, "disagree": 0}, "mean_difference": -0.08, "mean_absolute_difference_as_percent_of_the_mean_size": 4.2, "mean_absolute_difference_in_changes_between_members_as_percent_of_their_mean_size": 5.4}, "optB88-vdW against r²SCAN+rVV10": {"on_each_member's_sign": {"agree": 2, "disagree": 0}, "on_each_pair's_order": {"agree": 1, "disagree": 0}, "mean_difference": -0.035, "mean_absolute_difference_as_percent_of_the_mean_size": 2.9, "mean_absolute_difference_in_changes_between_members_as_percent_of_their_mean_size": 14.9}, "HSE06-D3(BJ) against r²SCAN+rVV10": {"on_each_member's_sign": {"agree": 2, "disagree": 0}, "on_each_pair's_order": {"agree": 1, "disagree": 0}, "mean_difference": -0.015, "mean_absolute_difference_as_percent_of_the_mean_size": 2.9, "mean_absolute_difference_in_changes_between_members_as_percent_of_their_mean_size": 14.9}, "ωB97M-V against r²SCAN+rVV10": {"on_each_member's_sign": {"agree": 2, "disagree": 0}, "on_each_pair's_order": {"agree": 1, "disagree": 0}, "mean_difference": 0.055, "mean_absolute_difference_as_percent_of_the_mean_size": 2.9, "mean_absolute_difference_in_changes_between_members_as_percent_of_their_mean_size": 1.4}}}, {"quantity": "the fastest reaction's effective free-energy barrier G at 250 °C and 10 Pa, in eV, such that its rate for a site is (kT/h) exp(−G/kT)", "methods_and_checks": ["Each member is the first loss from one small, full layer, of a molecule from its better-held half (or of the nearest pairs, for a disulfide). A molecule's going back as it came is left out of the losses by heat. Which sorts were searched depends on what lies near those molecules, such as a proton of the face's, so a difference between members may be their packings' doing. A lower path, or another reaction altogether, may exist. Plane-wave PAW DFT on slabs in the DFT code. Learned potentials proposed the structures, r²SCAN+rVV10 converged them, and any other method is a single point on those. Energies have no zero-point terms. The fastest of the searched reactions is taken for each member, by transition-state theory at 250 °C and 10 Pa, so its sort can change along the series. No rate can exceed the gas's collisions with a site. A star marks what is bound to the surface, and an amorphous face is one small patch, whose sites may not be typical. A product can fall back until its by-product leaves, or until a further step uses it up, which is assumed to take a second. An H atom that splits off an arriving molecule on a metal is assumed not to return. This method's transition states missed our check against measurements: r²SCAN+rVV10 put 18 of 19, mostly of small molecules on silicon and metals, lower against the gas than experiments do, and was off by 0.38 eV on average (76% of their mean size, or 3.7 decades in a rate at 250 °C), and rev-vdW-DF2 by 0.30 eV (59%). A second check judged r²SCAN+rVV10's mean errors by pass marks that we fixed beforehand. Its measurements are mostly of small molecules, and its desorptions mostly of weakly bound ones, near 200 K. The 55 free-energy barriers to desorption from metals were 22% off, mostly too high, which passes, but is no better than guessing one value for all (rev-vdW-DF2 was 30% off, mostly too low, and misses). Without Au and Ag r²SCAN+rVV10's error is 32%, which would miss. The 31 on bare oxides and graphite were 18% off, which passes (rev-vdW-DF2 was 29% off, and misses). The 20 prefactors of desorption were 1.5 decades off, mostly too high, which only just passes, but is no better than guessing one value for all. The 16 free-energy barriers to a first reaction on metals were 26% off, mostly too low, which misses (rev-vdW-DF2 was 26% off, mostly too low, and misses). The 14 free-energy barriers to a layer's decomposition on metals were 51% off, mostly too high, which misses, and is no better than guessing one value for all (rev-vdW-DF2 was 50% off, and misses). The worst was four times too high, in a perfect layer that left its fragments no free site, and 3 more layers gave no value. The 10 chances that a precursor reacts at a collision were 4.2 decades off, too high in 8, which misses, and is no better than guessing one value for all (rev-vdW-DF2 was 4.0 decades off, too high in 8, and misses). About half of those references are our estimates from the dose that saturates a face, whereas the calculation is for its best site. The 12 chances that H₂ or CH₄ reacts at a collision with a metal were 1.6 decades off, too high in 12, which passes (rev-vdW-DF2 was 1.0 decades off, too high in 10, and passes). The 43 full layers' densities were 27% off, which misses. On metals the outcome was right for 42 of 43 molecules that react on heating, and 18 of 27 that leave whole, which misses. Another 5 of its slowest cases hadn't ended. No rate was checked for a precursor of Mo, Ru or Hf, on a native oxide, or for any precursor on a layer. These are calculated steps on ideal slabs, and no forecast of whether or where a film grows, even where the methods agree. A rule that we built on such steps called 22 of 50 published cases of selective deposition rightly (44%), where always saying “no selectivity” gets 25."], "members": [{"member": "H₂ [hydrogen]", "note": "C₅H₇O₂* + H₂ → Hacac + H*. In r²SCAN+rVV10 its products lie 0.55 eV above that top, which can matter more to its rate. In r²SCAN+rVV10 that rate is 10^-19.1 s⁻¹. The layer is crowded, in that its weakest molecule gains 0.6 eV less than a lone one in r²SCAN+rVV10. Any one molecule's loss can relieve that, so a fast loss may only thin the layer.", "r²SCAN+rVV10": 3.33, "rev-vdW-DF2": 3.29, "optB88-vdW": 3.37, "HSE06-D3(BJ)": 3.29, "ωB97M-V": 3.39}, {"member": "H₂O [water]", "note": "C₅H₇O₂* + H₂O → Hacac + OH*. In r²SCAN+rVV10 its products lie 0.30 eV above that top, which can matter more to its rate. In r²SCAN+rVV10 that rate is 10^-6.8 s⁻¹. The layer is crowded, in that its weakest molecule gains 0.6 eV less than a lone one in r²SCAN+rVV10. Any one molecule's loss can relieve that, so a fast loss may only thin the layer.", "r²SCAN+rVV10": 2.06, "rev-vdW-DF2": 2.11, "optB88-vdW": 2.07, "HSE06-D3(BJ)": 2.23, "ωB97M-V": 2.15}], "agreement": {"margin": 0.05, "all methods": {"on_each_member's_sign": {"agree": 2, "disagree": 0}, "on_each_pair's_order": {"agree": 1, "disagree": 0}}, "rev-vdW-DF2 against r²SCAN+rVV10": {"on_each_member's_sign": {"agree": 2, "disagree": 0}, "on_each_pair's_order": {"agree": 1, "disagree": 0}, "mean_difference": 0.005, "mean_absolute_difference_as_percent_of_the_mean_size": 1.7, "mean_absolute_difference_in_changes_between_members_as_percent_of_their_mean_size": 7.1}, "optB88-vdW against r²SCAN+rVV10": {"on_each_member's_sign": {"agree": 2, "disagree": 0}, "on_each_pair's_order": {"agree": 1, "disagree": 0}, "mean_difference": 0.025, "mean_absolute_difference_as_percent_of_the_mean_size": 0.9, "mean_absolute_difference_in_changes_between_members_as_percent_of_their_mean_size": 2.4}, "HSE06-D3(BJ) against r²SCAN+rVV10": {"on_each_member's_sign": {"agree": 2, "disagree": 0}, "on_each_pair's_order": {"agree": 1, "disagree": 0}, "mean_difference": 0.065, "mean_absolute_difference_as_percent_of_the_mean_size": 3.9, "mean_absolute_difference_in_changes_between_members_as_percent_of_their_mean_size": 16.5}, "ωB97M-V against r²SCAN+rVV10": {"on_each_member's_sign": {"agree": 2, "disagree": 0}, "on_each_pair's_order": {"agree": 1, "disagree": 0}, "mean_difference": 0.075, "mean_absolute_difference_as_percent_of_the_mean_size": 2.8, "mean_absolute_difference_in_changes_between_members_as_percent_of_their_mean_size": 2.4}}}]}